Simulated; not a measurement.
{"formula": "Sc3CrO6", "space_group": "R-3", "property": "the electronic and static permittivities, Born charges and optical vibrations at Γ", "method": {"name": "the dielectric response, starting from the crystal as relaxed in r²SCANh", "program": "our DFT code", "run_in": "r²SCAN, with HSE06's ε∞", "as_run": ["A magnet's response isn't set up here in r²SCANh, so the crystal was relaxed again in r²SCAN. Its cell is then 0.5% larger, and its gap on the k-mesh is 3.04 eV."], "in_general": "Perturbation theory gives the electronic permittivity and, except in most magnets, the Born charges. Where it can't take the ground state's functional, another stands in. Harmonic vibrations give the ions' part. Against measurements, r²SCAN's electronic permittivity was typically 5% off (HSE06's 2%), at worst 31% high or 66% low, and the top frequency 3%. Across 120 crystals, r²SCAN's static permittivity was typically 4% off below 20, and 21% above. Our DFT code gives the electrons' response and force constants. A repeat uses VASP. Our own scripts take slopes where runs give only forces or Berry phases, impose symmetry and sum rules, find the modes, and apply Gonze and Lee's formulas.", "caveats": ["Our DFT code calculated the vibrations at Γ and the Born charges in r²SCAN, from the forces and the Berry phases with atoms moved, for the relaxed crystal, in its magnetic order and averaged over that order's domains. Perturbation theory here doesn't take that functional with spin, so the electronic permittivity is HSE06's, on the same structure. In our tests HSE06's electronic permittivity was 5% below the measured one in MnO, and 7 to 25% below PBEsol+U's in four oxides."]}, "notes": ["A magnet's response isn't set up here in r²SCANh, so the crystal was relaxed again in r²SCAN. Its cell is then 0.5% larger, and its gap on the k-mesh is 3.04 eV.", "Our DFT code calculated the vibrations at Γ and the Born charges in r²SCAN, from the forces and the Berry phases with atoms moved, for the relaxed crystal, in its magnetic order and averaged over that order's domains. Perturbation theory here doesn't take that functional with spin, so the electronic permittivity is HSE06's, on the same structure. In our tests HSE06's electronic permittivity was 5% below the measured one in MnO, and 7 to 25% below PBEsol+U's in four oxides."], "structure": {"cell": {"a": 8.754, "c": 10.202}, "sites": [["Sc", "18f", 0.0427, 0.2673, 0.2049], ["Cr", "3a", 0, 0, 0], ["Cr", "3b", 0, 0, 0.5], ["O", "18f", 0.0249, 0.2084, 0.4009], ["O", "18f", 0.0273, 0.1866, 0.8788]], "relaxed_in": "r²SCANh", "starting_structure": "a calculated one from the Alexandria database"}, "values": {"electronic_permittivity": "4.12 (in HSE06, on the structure from r²SCAN)", "static_permittivity": 13.1, "refractive_index": "2.029 (in HSE06, on the structure from r²SCAN)", "birefringence": "0.017 (in HSE06, on the structure from r²SCAN)", "lowest_optical_vibration_at_Γ_in_cm⁻¹": "166 (in r²SCAN)", "highest_vibration_at_Γ_without_the_longitudinal_shift_in_cm⁻¹": "697 (in r²SCAN)", "highest_vibration_at_Γ_with_the_longitudinal_shift_in_cm⁻¹": 756}, "notes_on_the_results": {"notes": ["Electronic permittivity ε∞, with the ions held: 4.14 in the plane of a and b and 4.07 along c, with a mean of 4.12. Well below the gap and above the vibrations, the mean gives a refractive index of 2.029, and the birefringence is 0.017, with the lower index for a field along c.", "Born charges in e, as means over directions: Sc +3.77, Cr1 +3.04 (principal values +2.68, +2.68 and +3.75), Cr2 +3.15 (principal values +2.35, +3.55 and +3.55), O1 −2.40 (principal values −3.09, −2.11 and −1.99), O2 −2.41 (principal values −3.06, −2.48 and −1.69).", "Static permittivity, with the ions free and the cell held: 13.4 in the plane of a and b and 12.4 along c, with a mean of 13.1. Of the 8.98 that the ions add to the mean, 1.73 comes from the vibration at 314 cm⁻¹ (kinetic energy 42% O, 32% Sc and 26% Cr), 1.47 from that at 403 cm⁻¹ (63% O, 21% Cr and 16% Sc) and 1.06 from that at 403 cm⁻¹ (73% O, 16% Cr and 11% Sc). The lowest vibration that adds 0.1 or more is at 244 cm⁻¹ (66% Sc, 17% O and 17% Cr), and adds 0.12. The polar vibrations' mean frequency, weighted by what each adds and taken over inverse squares, is 381 cm⁻¹.", "Optical vibrations at Γ, without the longitudinal shift, run from 166 to 697 cm⁻¹, and number 57. The lowest one's kinetic energy is 58% Sc, 28% O and 13% Cr, and the highest one's 98% O. With the field that a long polar wave brings, the highest frequency in any direction is 756 cm⁻¹, and that vibration's kinetic energy is 71% O and 21% Sc.", "For comparison, the crystal was relaxed again and calculated wholly in PBEsol, with a U of 2.8 eV on Cr. Its volume there is 1.0% smaller. That gives a mean electronic permittivity of 4.90 and a static one of 13.9, with the lowest vibration at 163 cm⁻¹."]}, "run_times": {"this_calculation": ["Our DFT code, r²SCAN single point, 2 runs (40 atoms, spin-polarised): 17 s (3×3×3 k-mesh) and 47 s (98 k-points) on 16 vCPUs.", "Our DFT code, r²SCAN relaxation (40 atoms, 3×3×3 k-mesh, spin-polarised, 5 steps): 17 s on 16 vCPUs (AMD EPYC).", "Our DFT code, r²SCAN single point with band energies, 2 runs (40 atoms, 98 k-points, spin-polarised): 90 s (bands at 44 k-points) and 98 s (bands at 41 k-points) on 16 vCPUs (Intel Xeon).", "Our DFT code, r²SCAN finite-difference Γ-point phonons with their ground state (40 atoms, 3×3×3 k-mesh, spin-polarised): 48 min on 16 vCPUs (AMD EPYC).", "Our DFT code, r²SCAN single point with Berry-phase polarisation, 41 runs (40 atoms, 3×3×3 k-mesh, spin-polarised): 52 s to 5.4 min each on 16 vCPUs, summing to 1.8 h.", "Our DFT code, HSE06 single point (40 atoms, 9 k-points, spin-polarised): 45 s on 16 vCPUs (AMD EPYC).", "Our DFT code, HSE06 DFPT permittivity and Born charges with their ground state (40 atoms, 9 k-points, spin-polarised): 8.2 min on 32 vCPUs (AMD EPYC).", "Our DFT code, PBEsol+U single point (40 atoms, 3×3×3 k-mesh, spin-polarised): 23 s on 4 vCPUs (Intel Xeon).", "Our DFT code, PBEsol+U single point (40 atoms, 98 k-points, spin-polarised): 29 s on 16 vCPUs (Intel Xeon).", "Our DFT code, PBEsol+U relaxation (40 atoms, 3×3×3 k-mesh, spin-polarised, 5 steps): 11 s on 16 vCPUs (AMD EPYC).", "Our DFT code, PBEsol+U single point with band energies, 2 runs (40 atoms, 98 k-points, spin-polarised): 56 s (bands at 42 k-points) and 1.7 min (bands at 44 k-points) on 16 vCPUs (Intel Xeon).", "Our DFT code, PBEsol+U DFPT Γ-point phonons, permittivity and Born charges with their ground state (40 atoms, 3×3×3 k-mesh, spin-polarised): 2.0 h on 16 vCPUs (Intel Xeon).", "Together these used 80 vCPU-hours."]}}